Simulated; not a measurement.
{"material": "amorphous SiO₂/largely crystalline HfO₂ with an oxide layer of 75% Mo and 25% Ti", "family": "dipole layers between amorphous silica and largely crystalline hafnia", "design": {"dopant": "Mo", "codopant": "Ti", "share": 25}, "added_cations_1e14_per_cm2": {"Mo": 5.44, "Ti": 1.81}, "method": "Learned potentials made this structure. NEP89 quenched the two films, and PET-MAD relaxed them, and then, with every mass set to 25 u, melted the middle of the stack at 5000 K, held it at 3200 K for 4.5 ps, cooled it to 1400 K in 9 ps and then to 100 K, and relaxed it. r²SCAN at 500 eV (PAW, Γ point, dipole correction) then relaxed it for up to 12 steps, towards 0.12 eV/Å. Atoms tagged 0 stayed where the potentials put them, and those tagged 2 moved as one body. The undoped stacks' and crystalline oxides' values were calculated beforehand in the DFT code, with the same PAW files. A threshold shift is the vacuum step of a blank, which is the same stack with a layer of HfO₂, less this stack's.", "check_against_measurements": "This method missed its check: for six elements, differences between mean shifts were 0.32 V off, where 0.25 was allowed and predicting no change gives 0.44. That supports a large change's direction, and not its size. The other quantities are unchecked. No measured shift was compared for Mo. Measured with Ti alone, in other stacks: about +0.25 V for 1 nm of its oxide (Maeng et al., Applied Physics Letters 96, 082905, 2010).", "limits": "There is no silicon channel, gate metal or fixed charge, and the layer was put at the interface by hand. The potentials have no explicit long-range electrostatics. PET-MAD's energies favour large dipoles more than r²SCAN's do, so it probably exaggerates differences between layers. The slab's free faces can set its gap. The melt's height is fixed by an assumed volume for each oxide, which the added thickness mostly repeats.", "note": "This is one small glass. Its step scatters from glass to glass by 0.6 to 1.2 V, depending on the layer, so only the mean of many is a prediction. A state's shares are as the DFT code divides it among the atoms, and another division would give other shares.", "zero_of_the_shifts": "The blank only adds HfO₂ to HfO₂, which should shift nothing, yet its vacuum step lies 0.26 ± 0.05 V from that of the stack with no layer, for an unknown cause. So the zero of these shifts is unsure by about that much, and those from the blank were mostly more negative than the measured ones.", "threshold_shift_of_all_cells_V": {"mean": -0.298, "standard_error": 0.073, "cells": 119, "mean_from_the_stack_with_no_layer": -0.015}, "r2SCAN": {"vacuum_step_hafnia_less_silica_eV": -1.23, "slab_gap_eV": 2.161, "highest_filled_state_shares": {"O": 0.95, "Si": 0.0, "Hf": 0.04, "Mo": 0.0, "Ti": 0.0}, "lowest_empty_state_shares": {"O": 0.35, "Si": 0.0, "Hf": 0.04, "Mo": 0.61, "Ti": 0.0}, "threshold_shift_V": 0.262, "largest_force_left_eV_per_angstrom": 0.096, "dopants": {"Mo": {"effective_coordination_number": 4.24, "oxygen_bond_angstrom": 1.804, "share_of_its_oxygens_on_Si": 0.04, "share_of_its_oxygens_on_Hf": 0.52}, "Ti": {"effective_coordination_number": 4.12, "oxygen_bond_angstrom": 1.825, "share_of_its_oxygens_on_Si": 0.25, "share_of_its_oxygens_on_Hf": 0.12}}, "Si_O_Si_bridges": 46, "oxygens_on_one_Si": 4, "O_O_bonds": 0}, "structure_from_the_learned_potentials": {"cell_angstrom": [10.5, 10.5, 30.0], "elements": "O O O Si O O Si O O Si Si Si O O Si Si O Si O Si O Si Si Si O O Si O Si O O O Si Si O O Si O O Si O O Si O O O O O O O O O O Si O Si Si O O Si O O O O O O O O Si O O O O Hf Hf O O O O O O O O Hf Hf O O Hf O O O Hf O O O O Hf Hf O O O O Hf O Hf O O O Hf O Hf Hf O O O O O Hf Hf Hf O O O Hf Hf O O Hf O Hf O O O Hf O Hf O O O O Hf O Hf O O O O O O O O O Mo Mo Mo O Mo O O Ti O Mo Mo O O O O O Ti O O O O O", "tags": "011011110011110001000010000011011101011110111101000011001110011110001010212112212221211212111111112222111222212212111221122122111222221121122211111111111111111111111111111111", "positions_angstrom": [[9.99, 1.163, 5.2], [6.632, 1.379, 10.626], [4.117, 8.68, 12.706], [6.334, 0.602, 6.99], [10.038, 8.221, 9.164], [7.436, 5.183, 12.644], [7.031, 4.011, 13.711], [0.301, 9.178, 11.278], [8.33, 4.993, 7.692], [7.31, 4.896, 8.956], [10.442, 1.654, 9.07], [4.091, 8.545, 9.556], [8.179, 9.598, 10.558], [0.349, 2.836, 10.074], [10.016, 8.405, 7.58], [2.273, 7.023, 6.81], [2.165, 5.665, 5.912], [7.426, 6.424, 11.57], [5.89, 4.426, 8.276], [10.462, 2.546, 5.989], [2.137, 4.033, 7.981], [7.879, 7.685, 5.766], [3.732, 4.44, 11.736], [8.198, 4.75, 6.076], [9.816, 9.944, 7.08], [5.176, 10.099, 6.438], [4.969, 8.501, 6.66], [7.59, 0.715, 5.971], [5.824, 2.039, 11.866], [6.917, 6.044, 10.041], [8.616, 7.689, 7.204], [4.917, 3.343, 11.462], [10.054, 4.209, 10.404], [9.431, 8.548, 10.632], [2.608, 6.528, 8.335], [8.477, 4.142, 9.947], [9.007, 10.452, 5.755], [2.596, 3.778, 12.669], [3.055, 4.803, 10.318], [7.636, 0.429, 9.785], [2.52, 0.004, 11.589], [3.49, 7.952, 6.215], [4.703, 7.29, 12.038], [8.854, 7.222, 11.401], [8.927, 1.288, 9.413], [4.88, 0.86, 12.499], [8.546, 9.016, 5.003], [10.192, 4.312, 12.018], [6.987, 0.029, 8.355], [0.841, 7.789, 6.859], [8.214, 6.169, 5.233], [1.482, 3.083, 5.628], [4.218, 7.257, 10.5], [4.078, 10.106, 11.868], [6.249, 7.796, 5.922], [5.566, 3.624, 6.877], [2.059, 5.187, 9.123], [6.308, 7.435, 12.148], [0.947, 0.441, 9.389], [2.477, 4.132, 6.396], [10.492, 2.224, 7.572], [6.918, 2.59, 12.928], [4.753, 9.785, 10.402], [2.5, 8.948, 9.472], [4.237, 5.802, 12.512], [5.664, 2.043, 7.19], [4.088, 3.887, 6.249], [4.992, 8.235, 8.249], [1.545, 9.872, 10.444], [6.736, 4.058, 5.829], [0.515, 5.34, 9.664], [9.41, 3.754, 5.646], [3.582, 0.439, 22.983], [9.134, 0.468, 20.817], [2.17, 5.696, 23.468], [2.501, 2.224, 21.314], [10.235, 9.254, 21.104], [8.791, 2.198, 24.948], [8.793, 9.193, 24.949], [0.023, 7.432, 19.384], [1.055, 0.447, 23.183], [6.306, 3.948, 23.183], [0.733, 9.197, 24.995], [6.485, 2.1, 19.368], [10.087, 0.446, 24.575], [7.962, 3.895, 15.01], [2.556, 3.963, 19.406], [2.171, 9.196, 23.468], [7.806, 4.461, 19.2], [8.792, 5.698, 24.95], [1.477, 2.231, 17.468], [9.153, 3.942, 20.787], [10.244, 2.192, 21.042], [7.68, 2.247, 21.062], [7.617, 5.63, 21.368], [2.466, 9.171, 21.346], [3.788, 7.455, 20.908], [8.075, 4.052, 17.005], [8.834, 7.441, 22.991], [3.541, 9.194, 24.941], [8.835, 0.442, 22.992], [0.732, 2.197, 24.996], [1.211, 9.192, 19.63], [8.893, 9.139, 17.554], [1.224, 5.715, 19.645], [6.307, 0.449, 23.183], [3.581, 3.943, 22.985], [1.053, 3.946, 23.18], [4.834, 7.446, 24.57], [7.666, 7.274, 19.5], [7.422, 9.197, 23.476], [2.169, 2.197, 23.468], [7.692, 9.204, 21.279], [5.98, 2.196, 24.996], [5.089, 5.694, 21.338], [7.523, 0.515, 16.26], [10.19, 5.688, 21.151], [4.834, 0.445, 24.568], [10.087, 3.946, 24.574], [1.241, 2.236, 19.498], [2.293, 10.484, 15.251], [1.056, 7.446, 23.182], [6.308, 7.448, 23.185], [3.832, 3.905, 20.894], [4.834, 3.946, 24.569], [5.981, 5.696, 24.997], [4.96, 9.147, 20.956], [6.444, 9.169, 19.585], [2.457, 0.442, 19.455], [7.421, 2.197, 23.475], [3.539, 2.194, 24.939], [3.541, 5.698, 24.94], [0.734, 5.695, 24.995], [10.086, 7.445, 24.574], [10.408, 0.457, 19.164], [9.165, 7.481, 20.878], [3.583, 7.442, 22.984], [5.018, 2.232, 20.873], [7.759, 0.296, 19.246], [8.832, 3.945, 22.992], [7.422, 5.697, 23.477], [5.981, 9.198, 24.996], [3.868, 0.473, 20.824], [2.511, 7.476, 19.44], [3.985, 4.907, 16.69], [6.053, 3.024, 17.17], [3.481, 2.406, 15.648], [5.323, 0.446, 19.232], [0.87, 5.258, 14.485], [7.332, 5.983, 17.03], [9.653, 7.138, 16.291], [9.965, 4.566, 16.651], [4.729, 3.582, 15.991], [8.848, 0.483, 17.296], [7.69, 7.781, 16.756], [7.376, 8.085, 15.144], [2.369, 8.879, 16.124], [5.42, 4.212, 19.417], [6.373, 8.646, 17.584], [0.92, 3.888, 13.315], [0.768, 2.506, 14.435], [0.462, 5.993, 16.125], [6.366, 5.732, 19.938], [8.432, 2.287, 18.006], [5.514, 4.188, 14.416], [3.952, 8.49, 16.548], [0.051, 4.003, 19.316], [1.514, 5.919, 17.52], [1.498, 1.596, 15.841], [2.489, 5.698, 21.328], [1.623, 7.5, 15.263], [1.392, 9.142, 17.567], [10.232, 0.767, 16.229], [5.28, 7.097, 19.354]]}, "structure_after_r2SCAN": {"cell_angstrom": [10.5, 10.5, 30.0], "elements": "O O O Si O O Si O O Si Si Si O O Si Si O Si O Si O Si Si Si O O Si O Si O O O Si Si O O Si O O Si O O Si O O O O O O O O O O Si O Si Si O O Si O O O O O O O O Si O O O O Hf Hf O O O O O O O O Hf Hf O O Hf O O O Hf O O O O Hf Hf O O O O Hf O Hf O O O Hf O Hf Hf O O O O O Hf Hf Hf O O O Hf Hf O O Hf O Hf O O O Hf O Hf O O O O Hf O Hf O O O O O O O O O Mo Mo Mo O Mo O O Ti O Mo Mo O O O O O Ti O O O O O", "tags": "011011110011110001000010000011011101011110111101000011001110011110001010212112212221211212111111112222111222212212111221122122111222221121122211111111111111111111111111111111", "positions_angstrom": [[9.99, 1.163, 5.2], [6.651, 1.441, 10.596], [4.168, 8.748, 12.699], [6.334, 0.602, 6.99], [10.054, 8.26, 9.162], [7.511, 5.243, 12.524], [7.141, 4.108, 13.618], [0.33, 9.238, 11.268], [8.33, 4.993, 7.692], [7.31, 4.896, 8.956], [10.452, 1.691, 9.08], [4.104, 8.588, 9.549], [8.196, 9.65, 10.56], [0.328, 2.873, 10.097], [10.016, 8.405, 7.58], [2.273, 7.023, 6.81], [2.165, 5.665, 5.912], [7.459, 6.502, 11.499], [5.89, 4.426, 8.276], [10.462, 2.546, 5.989], [2.137, 4.033, 7.981], [7.879, 7.685, 5.766], [3.763, 4.498, 11.712], [8.198, 4.75, 6.076], [9.816, 9.944, 7.08], [5.176, 10.099, 6.438], [4.969, 8.501, 6.66], [7.59, 0.715, 5.971], [5.862, 2.108, 11.844], [6.949, 6.107, 9.978], [8.616, 7.689, 7.204], [4.952, 3.409, 11.433], [10.043, 4.26, 10.38], [9.459, 8.617, 10.624], [2.608, 6.528, 8.335], [8.463, 4.151, 9.947], [9.007, 10.452, 5.755], [2.637, 3.853, 12.667], [3.042, 4.842, 10.313], [7.644, 0.463, 9.77], [2.562, 0.05, 11.577], [3.49, 7.952, 6.215], [4.732, 7.349, 12.026], [8.888, 7.287, 11.374], [8.937, 1.312, 9.39], [4.922, 0.927, 12.476], [8.546, 9.016, 5.003], [10.199, 4.478, 11.977], [6.987, 0.029, 8.355], [0.841, 7.789, 6.859], [8.214, 6.169, 5.233], [1.482, 3.083, 5.628], [4.223, 7.309, 10.499], [4.122, 10.168, 11.851], [6.249, 7.796, 5.922], [5.566, 3.624, 6.877], [2.051, 5.196, 9.109], [6.338, 7.49, 12.105], [0.982, 0.502, 9.395], [2.477, 4.132, 6.396], [10.492, 2.224, 7.572], [6.966, 2.664, 12.895], [4.78, 9.828, 10.382], [2.517, 8.994, 9.462], [4.264, 5.861, 12.488], [5.664, 2.043, 7.19], [4.088, 3.887, 6.249], [4.992, 8.235, 8.249], [1.576, 9.925, 10.439], [6.736, 4.058, 5.829], [0.494, 5.365, 9.598], [9.41, 3.754, 5.646], [3.806, 0.914, 22.786], [9.332, 0.93, 20.626], [2.393, 6.171, 23.271], [2.715, 2.701, 21.126], [10.444, 9.724, 20.92], [9.014, 2.672, 24.75], [9.016, 9.668, 24.752], [0.221, 7.913, 19.187], [1.278, 0.921, 22.986], [6.529, 4.422, 22.986], [0.956, 9.672, 24.798], [6.668, 2.555, 19.177], [10.31, 0.92, 24.378], [8.098, 4.073, 14.897], [2.751, 4.432, 19.217], [2.394, 9.67, 23.271], [7.992, 4.922, 19.021], [9.015, 6.172, 24.753], [1.611, 2.702, 17.33], [9.352, 4.41, 20.594], [10.444, 2.658, 20.868], [7.887, 2.706, 20.868], [7.833, 6.111, 21.166], [2.68, 9.641, 21.145], [3.995, 7.923, 20.708], [8.254, 4.463, 16.849], [9.057, 7.915, 22.793], [3.764, 9.668, 24.744], [9.058, 0.916, 22.795], [0.955, 2.672, 24.799], [1.416, 9.66, 19.439], [9.037, 9.561, 17.366], [1.416, 6.184, 19.446], [6.53, 0.923, 22.985], [3.804, 4.418, 22.788], [1.276, 4.421, 22.983], [5.057, 7.921, 24.372], [7.875, 7.719, 19.289], [7.646, 9.672, 23.278], [2.392, 2.672, 23.27], [7.9, 9.663, 21.074], [6.203, 2.671, 24.799], [5.309, 6.176, 21.164], [7.714, 0.994, 16.073], [10.403, 6.161, 20.95], [5.057, 0.92, 24.371], [10.31, 4.42, 24.377], [1.431, 2.705, 19.347], [2.432, 10.932, 15.006], [1.279, 7.92, 22.985], [6.53, 7.922, 22.987], [4.04, 4.39, 20.695], [5.057, 4.42, 24.372], [6.204, 6.17, 24.8], [5.168, 9.617, 20.768], [6.634, 9.61, 19.394], [2.656, 0.92, 19.274], [7.644, 2.672, 23.277], [3.762, 2.669, 24.741], [3.764, 6.172, 24.742], [0.957, 6.17, 24.797], [10.309, 7.92, 24.377], [10.596, 0.915, 18.988], [9.372, 7.951, 20.673], [3.806, 7.916, 22.786], [5.216, 2.704, 20.667], [7.951, 0.735, 19.048], [9.054, 4.419, 22.795], [7.645, 6.172, 23.279], [6.204, 9.673, 24.799], [4.076, 0.94, 20.627], [2.711, 7.939, 19.244], [4.154, 5.378, 16.469], [6.175, 3.42, 17.09], [3.587, 2.799, 15.598], [5.518, 0.898, 19.04], [1.05, 5.697, 14.289], [7.482, 6.395, 16.802], [9.776, 7.588, 16.086], [10.093, 5.045, 16.434], [4.853, 3.964, 15.904], [9.003, 0.9, 17.149], [7.835, 8.196, 16.538], [7.493, 8.512, 14.936], [2.545, 9.34, 15.883], [5.601, 4.71, 19.228], [6.542, 9.082, 17.382], [0.973, 4.211, 13.258], [0.74, 2.935, 14.451], [0.614, 6.463, 15.916], [6.57, 6.203, 19.748], [8.623, 2.73, 17.854], [5.65, 4.404, 14.305], [4.151, 8.943, 16.192], [0.236, 4.468, 19.128], [1.656, 6.365, 17.317], [1.621, 2.005, 15.737], [2.705, 6.169, 21.125], [1.733, 7.968, 15.067], [1.659, 9.632, 17.381], [10.429, 1.113, 16.121], [5.478, 7.578, 19.179]]}, "run_times": ["melt and quench of 2 cells with the learned potential PET-MAD, 64 runs (174 atoms): 2,381 to 6,620 s each on 4 vCPUs (AMD EPYC, Intel Xeon).", "r²SCAN relaxation, 127 runs (174 atoms): 99 to 1,526 s each on 16 vCPUs (AMD EPYC, Intel Xeon).", "HSE06 single point, 4 runs (174 atoms): 614 to 946 s each on 16 vCPUs (AMD EPYC, Intel Xeon)."]}